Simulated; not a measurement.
{"formula": "PdIr2S4", "space_group": "Pnma", "property": "Mössbauer parameters", "of": {"nucleus": "193Ir"}, "method": {"name": "r²SCAN", "program": "dft", "known_error": "These runs use's own PAW data, which differ from the ground state's."}, "notes": ["Spin–orbit coupling is left out, which can move the gradients at and beside Ir. In our tests it moved some heavy elements' by next to nothing, and Bi's in Bi₂Se₃ by over half."], "values": {"sites": {"Ir1": {"isomer_shift_mm_per_s": -0.48, "quadrupole_splitting_mm_per_s": 2.6, "Vzz_1e21_V_per_m2": 16.8, "asymmetry": 0.21, "Vzz_axis": "at 72° to its shortest bond (to S)"}, "Ir2": {"isomer_shift_mm_per_s": -0.58, "quadrupole_splitting_mm_per_s": 1.19, "Vzz_1e21_V_per_m2": 7.14, "asymmetry": 0.69, "Vzz_axis": "at 58° to its shortest bond (to S)"}}, "mean_isomer_shift_mm_per_s": -0.53}, "structure": {"cell": {"a": 11.812, "b": 3.594, "c": 11.411}, "sites": [["Pd", "4c", 0.1221, 0.25, 0.0664], ["Ir", "4c", 0.1049, 0.25, 0.4164], ["Ir", "4c", 0.1576, 0.25, 0.7789], ["S", "4c", 0.0288, 0.25, 0.6112], ["S", "4c", 0.2159, 0.25, 0.2349], ["S", "4c", 0.2747, 0.25, 0.9456], ["S", "4c", 0.4403, 0.25, 0.3678]], "relaxed_in": "r²SCAN", "starting_structure": "a calculated one from the Alexandria database"}, "ground_state": {"method": "r²SCAN", "program": "dft", "energy_above_hull_meV_per_atom": 49, "magnetic_order": "none"}, "notes_on_the_results": {"notes": ["The parameters are for atoms at rest. Velocities are for the γ ray of 73 keV. The splitting has the sign of eQVzz, for the ground level's tabulated quadrupole moment Q of +751 mb (Stone, IAEA, INDC(NDS)-0833, 2021). A site's number counts its element's sites in the structure's order.", "By Löwdin's projections in the DFT code, Ir1's d orbitals hold 7.85 electrons, and dxy + dx²−y² − (dxz + dyz)/2 − dz² is −0.07, with z along the axis of Vzz; Ir2's d orbitals hold 7.83 electrons, and dxy + dx²−y² − (dxz + dyz)/2 − dz² is −0.08, with z along the axis of Vzz. These counts move charge from anions to cations, so they compare only between sites with like neighbours, and to about 0.03 electron. A positive imbalance makes Vzz more positive, but uneven p orbitals, which aren't counted, often outweigh it.", "The isomer shift is against Ir metal, from the density at the nucleus by a straight line that is fitted to the measured shifts of 7 sites. So few sites make the known error itself unsure, and five of them are complex ions, which we calculated in salts of our own choice.", "The remaining notes are on the crystal's structure and ground state.", "At its size, the gap in r²SCAN is typically 20 to 40% too narrow, by our tests, and can be under half the real one."]}, "run_times": {"this_property": ["r²SCAN single point with electric field gradients (28 atoms, 96 k-points): 42 s on 4 vCPUs (Intel Xeon).", "r²SCAN single point (28 atoms, 96 k-points): 34 s on 16 vCPUs (AMD EPYC).", "Together these used 12 vCPU-minutes."]}}